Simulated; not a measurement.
{"formula": "Rb2CuVS4", "space_group": "Fddd", "property": "refractive index and optical absorption", "method": {"name": "r²SCAN+rVV10 by independent particles, moved to HSE06's gap, without excitons, local fields, phonons or spin–orbit coupling", "program": "dft", "known_error": "In our tests on 54 crystals with direct gaps over 1.2 eV, it missed the refractive index measured below the gap by 3% on average, while Abbe numbers were about a quarter too high, and absorption near the edge was often only half the measured."}, "notes": ["The onsets share the error of HSE06's gap. In our tests on nine compounds of Cu with an early transition metal, HSE06 was usually too wide, by 0.3 eV on average, and in two such oxides of Ag it was within 0.25.", "Coordinates of k are in the reciprocal axes of the conventional cell.", "The remaining notes are on the crystal's structure and ground state.", "r²SCAN+rVV10 puts Cu's and Ag's filled d levels too high, so such a compound's gap is typically 0.6 to 1.1 eV too narrow, and can close."], "structure": {"origin_choice": 2, "cell": {"a": 5.405, "b": 13.221, "c": 23.186}, "sites": [["Rb", "16g", 0.125, 0.125, 0.4462], ["Cu", "8a", 0.125, 0.125, 0.125], ["V", "8b", 0.125, 0.125, 0.625], ["S", "32h", 0.1073, 0.2801, 0.9286]], "relaxed_in": "r²SCAN+rVV10", "starting_structure": "a measured one from the Crystallography Open Database"}, "values": {"refractive_index_at_long_wavelengths": 2.26, "electronic_permittivity": 5.1, "refractive_index_at_589_nm": 2.5, "refractive_index_at_589_nm_by_polarisation": {"along a": 2.72, "along b": 2.41, "along c": 2.33}, "birefringence_at_long_wavelengths": 0.278, "birefringence_at_589_nm": 0.392, "abbe_number": null, "onset_of_direct_absorption_at_1_per_μm_eV": 2.6, "onset_above_band_gap_eV": 0.28, "onset_of_direct_absorption_at_10_per_μm_eV": 2.76, "direct_absorption_at_589_nm_per_μm": 0, "efficiency_of_an_ideal_solar_cell_0.5_μm_thick_by_direct_absorption_percent": 9.3}, "ground_state": {"method": "r²SCAN+rVV10", "program": "dft", "energy_above_hull_meV_per_atom": 0, "magnetic_order": "none"}, "notes_on_the_results": {"notes": ["Every transition is moved up by 0.85 eV, which makes the least direct gap 2.59 eV, as in HSE06. The band gap in HSE06 is 2.32 eV, and without phonons nothing is absorbed between the two.", "The transition across r²SCAN+rVV10's least direct gap, at a point near k = (0.47, 0, 0), is weak: its Kane energy 2|p|²/m is 0.13 eV, as a mean over polarisations (0.00 along a, 0.29 along b and 0.09 along c). That is summed over the 2 transitions within about 0.03 eV of the lowest. The first transition at that point whose mean Kane energy is 1 eV or more lies 2.89 eV higher.", "The polarisations' onsets lie close together: their spread, from where one reaches 1 per μm to where all do, is 0.06 eV.", "Up to 10 eV, the mean ε₂, smoothed, has 5 peaks, of which the lowest in energy and the most prominent are 4.4 at 3.4 eV, 5.9 at 3.9 eV, 4.7 at 4.8 eV and 5.9 at 5.9 eV.", "The mean index rises by 0.3834 from 656 to 486 nm, for an Abbe number of 3.9, which doesn't count, since the crystal absorbs at or near those wavelengths.", "Sunlight (AM1.5G) offers 8.6 mA/cm² above the band gap of 2.32 eV, of which a film 500 nm thick on a mirror, with no reflection at its front, absorbs 5.0 by direct transitions. With only the radiative loss of a perfect absorber with that gap, a film's efficiency would be 9.3%."]}, "run_times": {"this_property": ["HSE06 single point with band energies (16 atoms, 40 k-points, bands at 3 k-points): 44 s on 32 vCPUs (AMD EPYC).", "r²SCAN+rVV10 single point with independent-particle optics, 2 runs (16 atoms, 48 k-points): 27 s (1 k-point for the optics, 39 empty bands) and 4.9 min (85 empty bands) on 4 vCPUs (AMD EPYC).", "Together these used 45 vCPU-minutes."]}}